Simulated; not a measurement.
{"formula": "CsV2Cl8", "space_group": "C2/m", "property": "band gap", "method": {"name": "HSE06, without phonons or spin–orbit coupling", "program": "The DFT code, with its own PAW data", "known_error": "In our tests on 44 magnetic insulators of 3d metals, HSE06 missed the measured gap, mostly an edge of absorption, by 0.7 eV on average, and was usually too wide."}, "notes": ["HSE06 can hold up moments and open a false gap in a compound that is really a metal, as many with one d electron or a mixed valence are.", "The remaining notes are on the crystal's structure and ground state.", "r²SCAN+U+rVV10 can choose the wrong magnetic order, or give one to a crystal that really has none."], "caution": "The crystal's structure or ground state is in some doubt; see the notes after the results.", "structure": {"cell": {"a": 12.486, "b": 6.818, "c": 8.746, "beta": 111.86}, "sites": [["Cs", "2a", 0, 0, 0], ["V", "4i", 0.2141, 0, 0.6894], ["Cl", "4i", 0.1647, 0, 0.422], ["Cl", "4i", 0.4023, 0, 0.8049], ["Cl", "8j", 0.1456, 0.2537, 0.7742]], "relaxed_in": "r²SCAN+U+rVV10 (U = 1 eV on V)", "starting_structure": "a calculated one from the Alexandria database"}, "values": {"band_gap_eV": 0.23, "gap_type": null, "least_direct_gap_eV": null, "sizes_of_the_largest_moments_within_atomic_spheres_μB": {"V": 1.69}}, "ground_state": {"method": "r²SCAN+U+rVV10", "program": "dft", "energy_above_hull_meV_per_atom": 93, "band_gap_eV": 0.0, "magnetic_order": "ferromagnetic", "kind_of_order_is_decided_in_this_method": false}, "notes_on_the_results": {"notes": ["By itself the majority spin has a gap of 0.23 eV, and the minority spin one of 2.93.", "The band edges were sought over the whole zone, but the least direct gap wasn't.", "HSE06's state is the lowest that the DFT code found in a search among other orbitals, spin states and valences, in the ground state's cell and magnetic order.", "It lies 2.2 meV per atom below the state that HSE06 reaches without a search, which has no gap.", "Atoms of V whose moments are alike in size in r²SCAN+U+rVV10, at about 1.32 μB, have from 1.01 to 1.69 μB in it.", "Its electrons have less symmetry than the structure, which wasn't relaxed in that state.", "A distortion would probably widen the gap.", "The search can miss a lower state, and doesn't try orders of the charges or orbitals that need a larger cell.", "The gap is from a k-mesh of 48 points, and changes by under 1% on one of 144.", "The remaining notes are on the crystal's structure and ground state.", "The magnetic order is undecided, since the lowest states are too close to rank with confidence.", "The ground state's Fermi level lies about 0.1 eV below a gap of about 1.5 eV, with 1 hole between them for every 11 atoms.", "The crystal comes out as a metal with its U, which suits insulators: a U favours moments, and an order of charges or orbitals that would open a gap can be missed."]}, "run_times": {"this_property": ["HSE06 single point (11 atoms, 48 k-points, spin-polarised): 44 s on 16 vCPUs (Intel Xeon).", "HSE06 search for a lower state of the electrons (11 atoms, 48 k-points, spin-polarised): 3.5 min on 16 vCPUs (Intel Xeon).", "HSE06 single point with a search for the band edges (11 atoms, 48 k-points, spin-polarised): 25 s on 16 vCPUs (Intel Xeon).", "HSE06 single point with a search for the band edges, on a denser k-mesh (11 atoms, 144 k-points, spin-polarised): 81 s on 16 vCPUs (Intel Xeon).", "Together these used 96 vCPU-minutes."]}}